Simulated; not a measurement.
{"formula": "Ag2(NO3)Br", "space_group": "Pnma", "property": "doping limits", "method": {"name": "r²SCAN supercells of the charged native defects, at one k-point, corrected for their size, and set against HSE06's band edges", "program": "VASP 6.6.1, with our DFT code for the band edges and the permittivity, and pydefect 0.10.1 for the correction", "known_error": "Where two crystals' limits differed by 0.75 eV or more, the one with the lower value had reached the higher measured carrier density in 26 of 26 p-type pairs, mostly against three oxides, and 36 of 47 n-type ones, and in wide gaps the limits can be too hopeful by 0.7 eV or more."}, "notes": ["A limit is the Fermi level at which the first of these native defects costs nothing, and says nothing of whether a dopant dissolves or is shallow. The growth may be as rich in Br as the element is at 0 K, and isn't limited by the hot gas.", "The remaining notes are on the crystal's structure and ground state.", "r²SCAN puts Cu's and Ag's filled d levels too high, so such a compound's gap is typically 0.8 to 1.5 eV too narrow, and can close."], "caution": "Some of these results are doubtful; see the notes after them.", "structure": {"cell": {"a": 6.734, "b": 5.08, "c": 13.001}, "sites": [["Ag", "4c", 0.1399, 0.25, 0.2486], ["Ag", "4c", 0.2599, 0.25, 0.9733], ["N", "4c", 0.1456, 0.25, 0.6489], ["Br", "4c", 0.3885, 0.25, 0.4105], ["O", "4c", 0.2882, 0.25, 0.7102], ["O", "8d", 0.0719, 0.0363, 0.6178]], "relaxed_in": "r²SCAN", "starting_structure": "a measured one from the Crystallography Open Database"}, "values": {"host_band_gap_eV": 3.12, "p_type_limit_above_valence_band_eV": 0.3, "n_type_limit_below_conduction_band_eV": 1.74, "growth_for_these_limits": "the one that needs the least gas", "are_only_lower_bounds": true}, "ground_state": {"method": "r²SCAN", "program": "our DFT code", "energy_above_hull_meV_per_atom": 0, "magnetic_order": "none"}, "notes_on_the_results": {"notes": ["By its imaginary polar vibration the perfect crystal would distort at 0 K, and these numbers are for the undistorted form.", "The limits are from vacancies of Ag, N, Br and O; the vacancy of a whole NO₃ group; interstitial Ag, N, Br and O; the antisites Ag on N, Ag on Br, Ag on O, N on Ag, N on Br, N on O, Br on Ag, Br on N, Br on O, O on Ag, O on N and O on Br. Net charges are in brackets, with any spin. The elements' usual charges are no guide here, so each is taken with its electrons paired at growing charges of both signs, up to one that is too great for it, and beyond 4 only as far as its ions' full charges lead. Unpaired electrons are tried where one of those states has a level for them. A listed state needn't be the defect's stable one anywhere in the gap, and at a high charge may include carriers that the host traps beside it. A defect that rebuilds its bonds in a way that wasn't calculated may cost less, which would make a limit too hopeful. No group was calculated as an interstitial. The supercell has 112 atoms, and its images lie 12.2 Å apart. There, at one mean-value k-point, away from Γ, VASP relaxed 266 defect structures with PBEsol, and then, with r²SCAN, each defect's best at each charge that it held. A relaxation stops, often at its first step in the second functional, once it is predicted to gain under 4 meV more in the first or 8 meV in the second, and that gain is counted. One that runs out of steps may have up to 50 meV left. The size correction (after Kumagai and Oba) uses a static permittivity taken as 9.4 to 9.7 by axis. In our DFT code's perturbation theory with r²SCAN a polar vibration is imaginary, at 61i cm⁻¹, so the crystal has no static permittivity of its own, and that vibration is taken as real and very soft.", "Aligned by the mean electrostatic potential, HSE06's valence-band top lies 0.68 eV below r²SCAN's, and its conduction-band bottom 0.43 eV above r²SCAN's, whose gap is 2.01 eV with the supercell's settings. The chemical potentials are bounded by the crystal's competing phases, calculated in our DFT code with r²SCAN at 0 K, and by N₂ and O₂ at 1000 K and 1 bar, with free energies from CODATA and the NIST-JANAF tables. Any lower form of its own formula is ignored.", "p-type limit: 0.30 eV, counted from the valence-band top into the gap. With the Fermi level there, interstitial Ag (+) costs nothing. This is with chemical potentials, counted from the elements at 0 K, of −0.23 eV for Ag, −1.03 eV for N, −0.68 eV for Br and −0.08 eV for O, in equilibrium with N₂ gas at 1000 K and 1 bar, solid AgBr from the Materials Project and solid AgO from the Materials Project. By these energies the crystal can't form from N₂ and O₂ at 1000 K and 1 bar (−1.03 eV for N and −1.10 eV for O), so the growth that needs the least of those gases is taken, whether or not it is the best. For p-type doping it is usually the worst.", "In that growth, with the Fermi level at the valence-band top, the formation energies, in the order in which the donors would pin it, are −0.30 eV for interstitial Ag (+), −0.29 eV for Ag on Br (2+), −0.05 eV for the NO₃ vacancy (+), −0.05 eV for the Br vacancy (+), 0.34 eV for Ag on O (+), 0.65 eV for Ag on Br (+, spin 1/2), 0.91 eV for the N vacancy (+), 1.18 eV for interstitial Br (+), 2.53 eV for Ag on N (2+), 1.58 eV for Br on O (+), 4.19 eV for N on Br (2+), 2.32 eV for interstitial N (+), 2.64 eV for Ag on N (+, spin 1/2), 2.68 eV for O on Ag (+), 3.11 eV for N on O (+) and 4.06 eV for N on Br (+, spin 3/2). Where a defect costs more at a greater charge, by these energies it never takes that charge with the Fermi level in the gap. For Ag on N (4+) there is only a rough estimate from PBEsol, by which it would pin the Fermi level later. Interstitial Ag (+) has 2 O at 2.38 to 2.49 Å, 2 Br at 2.66 Å and 1 Ag at 2.68 Å, and one Ag atom has moved 0.8 Å away from it.", "n-type limit: 1.74 eV, counted from the conduction-band bottom into the gap. With the Fermi level there, the Ag vacancy (−) costs nothing. This is in the same growth.", "In that growth, with the Fermi level at the conduction-band bottom, the formation energies, in the order in which the acceptors would pin it, are −1.74 eV for the Ag vacancy (−), −1.97 eV for Br on Ag (2−), −0.85 eV for O on Br (−), −0.68 eV for the Br vacancy (−), −1.51 eV for Ag on N (3−, spin 1/2), −0.44 eV for interstitial Br (−), −0.83 eV for Ag on N (2−), −0.57 eV for O on Br (2−, spin 1/2), −0.20 eV for O on Ag (−), −0.15 eV for Br on Ag (−, spin 1/2), −0.03 eV for O on Br (3−), 0.07 eV for the N vacancy (−), 0.10 eV for Br on O (−), 0.72 eV for Ag on N (−, spin 1/2), 0.89 eV for O on N (−), 1.11 eV for interstitial Ag (−), 1.34 eV for interstitial N (−), 2.96 eV for N on Br (2−), 3.48 eV for N on Ag (2−), 1.87 eV for Ag on O (−), 1.94 eV for N on O (−), 3.68 eV for N on Ag (−, spin 1/2) and 3.72 eV for N on Br (−, spin 1/2). Where a defect costs more at a greater charge, by these energies it never takes that charge with the Fermi level in the gap. For the N vacancy (3−), the N vacancy (5−), the NO₃ vacancy (−), a lower form of interstitial Ag (−), interstitial Ag (3−), interstitial O (2−), Ag on N (4−), Ag on O (3−), a lower form of N on Ag (2−), N on Ag (4−), O on Ag (3−), O on N (3−), O on N (5−) and O on N (2−) there is only a rough estimate from PBEsol, by which each would pin the Fermi level later. Around the Ag vacancy (−), its 4 nearest O (at first 2.64 Å away) move about 0.1 Å outwards, its 3 nearest Br (at first 2.85 to 2.92 Å away) move about 0.1 Å outwards, and its nearest N (at first 3.04 Å away) moves about 0.15 Å outwards.", "HSE06 often falls short in a gap this wide. DD-RSH-CAM, a hybrid whose exact exchange follows the crystal's screening in r²SCAN, puts the band edges 4.7 eV apart, by our DFT code and without spin–orbit coupling. In oxides that is often 0.5 eV or more too wide. With its edges in place of HSE06's, the same defects would give a p-type limit of 1.33 eV and an n-type limit of 2.26 eV. In our tests on four oxides and nitrides, published n-type limits lay within about 0.2 eV of DD-RSH-CAM's, and three p-type ones between the two hybrids'.", "The Ag vacancy (+), the N vacancy (3+), the N vacancy (2+), the Br vacancy (3+), the Br vacancy (2+), the O vacancy (2+), the O vacancy (+), the NO₃ vacancy (3+), the NO₃ vacancy (2+), interstitial Ag (3+), interstitial Ag (2+), interstitial N (3+), interstitial N (2+), interstitial Br (3+), interstitial Br (2+), interstitial O (2+), interstitial O (+), Ag on Br (4+), Ag on Br (3+), Ag on O (3+), Ag on O (2+), N on Ag (2+), N on Ag (4+), N on Ag (+), N on Ag (3+), N on Br (4+), N on Br (3+), N on O (3+), N on O (2+), Br on Ag (2+), Br on Ag (+), Br on N (2+), Br on N (+), Br on O (3+), Br on O (2+), O on Ag (3+), O on Ag (2+), O on N (+), O on Br (+), O on Br (3+) and O on Br (2+) are left out, since each doesn't hold that charge here, and takes electrons from the valence band or from distant atoms. The Ag vacancy (3−), the Ag vacancy (2−), the Br vacancy (3−), the Br vacancy (2−), the O vacancy (2−), the O vacancy (−), the NO₃ vacancy (3−), the NO₃ vacancy (2−), interstitial N (3−), interstitial N (2−), interstitial Br (3−), interstitial Br (2−), interstitial O (4−), interstitial O (3−), Ag on Br (2−), Ag on Br (−), N on Br (4−), N on Br (3−), N on O (3−), N on O (2−), Br on Ag (4−), Br on Ag (3−), Br on N (2−), Br on N (−), Br on O (3−), Br on O (2−) and O on N (7−) are left out, since each doesn't hold that charge here, and gives electrons to the conduction band or to distant atoms. Whether a defect holds a charge was tested only in PBEsol or r²SCAN, so a state that is left out might be held with the Fermi level between r²SCAN's band edge and HSE06's. The p-type limit lies beyond r²SCAN's own band edge, so such a state could pin the Fermi level sooner. A hole or an electron in a wide orbital that is made of a band's own states is taken to move with that band's edge from r²SCAN to HSE06. The formation energies above include that change, which is 1.36 eV for O on Ag (+), 0.85 eV for O on Br (3−) and 0.43 eV for O on Br (2−, spin 1/2).", "A self-trapped hole in the perfect crystal, which isn't counted here, costs nothing with the Fermi level 0.49 eV above the valence-band top, so by this method it pins the Fermi level there first."]}, "run_times": {"this_property": ["Our DFT code, r²SCAN single point (28 atoms, 24 k-points): 21 s on 4 vCPUs (AMD EPYC).", "Our DFT code, r²SCAN single point (28 atoms, 80 k-points): 11 s on 16 vCPUs (AMD EPYC).", "Our DFT code, HSE06 single point with band energies (28 atoms, 30 k-points, bands at 3 k-points): 4.2 min on 16 vCPUs (AMD EPYC).", "Our DFT code, r²SCAN single point with band energies (28 atoms, 64 k-points, bands at 4 k-points): 11 s on 16 vCPUs (AMD EPYC).", "Our DFT code, r²SCAN DFPT Γ-point phonons, permittivity and Born charges with their ground state (28 atoms, 32 k-points, further k-points of its own for the field's response): 2.0 min on 16 vCPUs (AMD EPYC).", "pydefect, finite-size charge corrections, 320 runs: 2 to 4 s each on 4 vCPUs, summing to 13 min.", "Our DFT code, r²SCAN DFPT permittivity and Born charges with their ground state (28 atoms, 32 k-points, further k-points of its own for the field's response): 52 s on 16 vCPUs (AMD EPYC).", "Our DFT code, RPA@r²SCAN dielectric matrix at one q-point with its ground state (28 atoms, 2 k-points, 1,855 empty bands, 150 eV screening cutoff): 81 s on 16 vCPUs (AMD EPYC).", "Our DFT code, DD-RSH-CAM single point (28 atoms, 30 k-points): 3.6 min on 16 vCPUs (AMD EPYC).", "Our DFT code, DD-RSH-CAM's screened stand-in single point with band energies (28 atoms, 30 k-points, bands at 3 k-points): 7.7 min on 16 vCPUs (AMD EPYC).", "Its runs, timed or not, include those on the perfect crystal, and any on an element, but not those behind its hull of competing phases."]}}